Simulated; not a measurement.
{"title": "On chlorinated monoclinic HfO₂(-111), with 9.2 Cl per nm², one Hf atom takes 1 DME", "sort": "ligand addition", "process": "A model of a step in thermal atomic layer etching. Materials and reagents are varied systematically, so this pair needn't be a known or workable etch.", "surface": "chlorinated monoclinic HfO₂(-111), with 9.2 Cl per nm². The reacting atom is one of the top Hf atoms, chosen for its bonds to Cl. As prepared it has 4 O and 3 Cl as neighbours, of which no Cl is terminal. But the starting surface here is a rebuilt form that a search found, 0.76 eV below the prepared one in r²SCAN+rVV10, in which the Hf atom has already come out onto the surface, 3.2 Å from its site, and has 5 Cl and 1 O as neighbours. Some O and Cl have also changed sites.", "notation": "Each energy is that of its equation's right side less the left, so it's negative where energy is released. What isn't in square brackets is a gas. DME is 1,2-dimethoxyethane.", "series": [{"series": "On chlorides, heavier halides and chlorinated surfaces, a metal atom takes 1 DME", "what_changes": "the surface", "here": "chlorinated monoclinic HfO₂(-111), with 9.2 Cl per nm²"}, {"series": "On chlorinated monoclinic HfO₂(-111), with 9.2 Cl per nm², one Hf atom takes 1 of a neutral base", "what_changes": "the ligand", "here": "DME"}], "method": {"slab": "The slab was cut from the bulk crystal, with 3 trilayers, of which the lowest is held. Some of the top layer's O were each exchanged for two Cl, at places that were sought with the learned potential PET-MAD and ranked in r²SCAN+rVV10. Its back has the same ending, which is held too. For this record DFT relaxed all but the 42 held atoms of the slab's 120 (Hf₃₆O₆₀Cl₂₄), in a periodic cell of 11.87 by 12.09 Å at 114° (1.31 nm²) that is 30 Å high.", "dft": "Plane-wave PAW DFT in our DFT code, with a cutoff of 570 eV (around which the plane waves fade out), the Γ point alone, Gaussian smearing of 0.02 eV and a dipole correction. Each gas is one molecule in a box, at the same cutoff. Structures were converged on r²SCAN+rVV10's own forces, to 0.03 eV/Å unless a doubt says otherwise, by our optimiser, in which a learned potential only chooses the next point. Each energy is then a single point with a search for lower electronic states, magnetic ones included. The values in HSE06-D3(BJ), rev-vdW-DF2, RPBE and ωB97M-V are such single points on r²SCAN+rVV10's structures, and not those methods' own minima or saddles. RPBE has no dispersion term, so can put a state that dispersion binds, as it does a large adsorbed molecule, far too high.", "search": "Each changed surface was searched with the potential PET-MAD-S 1.6, learned from r²SCAN without spin, with D3(BJ) added, in 288 to 720 relaxations from random starts, short hot dynamics, ligands placed anew and hops of anions. Only forms in which every ligand is whole and bonded to the reacting atom, and no other metal atom has moved by over 1.6 Å, were counted. Those counts include a deeper search, from new starts and with more moves of anions, for the starting surface, the surface with 1 DME on its Hf atom and the surface without its Hf atom and 4 Cl. The prepared surface stays the start unless DFT puts another form over 0.1 eV lower. The vacancy was also searched without the limit on moves, which gained 0.1 eV at most. More starts were then made from these states' forms and their relatives' (with other ligands, or more or fewer, on this slab or a like one), and most were first relaxed and ranked with a second learned potential. Such a start led DFT to the given form of [the starting surface] and [the surface with 1 DME on its Hf atom]. This record's counts and times leave out that ranking, and the starts that weren't kept. Molecules' shapes and spins were searched with the learned potential OrbMol-v2. DFT relaxed the lowest one or few of each, and its own lowest is given. A lower form may exist."}, "known_errors": ["This sort of step hasn't been checked against measurements on surfaces.", "A search with twice the effort and another seed led DFT to a form of one of the changed surfaces over 0.1 eV lower in 11 of 46 repeated cases (by up to 1.33 eV). Those repeats were made without any deeper search. On halides, slabs with 1.5 to 2.1 times the atoms changed 12 cases' energies by 0.076 eV on average (2.1% of their mean size), and by at most 0.22. VASP, on the same structures and where it found the same total moments, changed 26 cases' energies by 0.035 eV on average (1.3% of their mean size), and by at most 0.18. A finer k-mesh changed 24 cases' energies by 0.007 eV on average (0.2% of their mean size), and by at most 0.08.", "With two or more ligands on the atom, one search alone can miss a far lower form. ", "Molecules and crystals passed our check of the changes between like cases, against measured or tabulated enthalpies, which include the vibrations that these energies lack. r²SCAN+rVV10's mean errors, with their shares of the enthalpies' mean size, were 0.17 eV (5%) for 19 sublimations of halides, 0.10 eV (9%) for 13 gaseous dimers and adducts, 0.31 eV (33%) for 9 gas reactions that each exchange two to four F for Cl (half of it from InF₃ alone) and 0.33 eV (35%) for 4 reactions that form gaseous acetylacetonates. In the first two groups its values mostly lie above the enthalpies. On r²SCAN+rVV10's structures the four shares were 4, 8, 50 and 52% in HSE06-D3(BJ); 11, 10, 39 and 46% in rev-vdW-DF2; 43, 42, 41 and 53% in RPBE; 4, 5, 35 and 24% in ωB97M-V.", "Energies are electronic ones, extrapolated to no smearing, with no zero-point, thermal or entropy terms and no spin–orbit coupling. They hold for this slab and coverage, and the slab's size wasn't varied for this case.", "These are differences between minima. No barrier was calculated, nor any decomposition of the ligands, and each gas is the one written molecule, though some would condense or form larger ones."], "doubts": ["Its Cl are crowded, as close as about 3 Å, so taking one off also releases strain."], "values": [{"quantity": "energy to take up the last ligand", "definition": "[the starting surface] + DME → [the surface with 1 DME on its Hf atom]", "eV": {"r²SCAN+rVV10": -0.7, "HSE06-D3(BJ)": -0.5, "rev-vdW-DF2": -0.68, "RPBE": -0.36, "ωB97M-V": -0.7}, "agreement": "The 4 methods with dispersion agree on the sign, and span 0.20 eV, or 29% of r²SCAN+rVV10's value. RPBE, without dispersion, has the same sign as r²SCAN+rVV10."}, {"quantity": "energy for the atom to leave with its ligands", "definition": "[the surface with 1 DME on its Hf atom] → [the surface without its Hf atom and 4 Cl] + HfCl₄(DME)", "eV": {"r²SCAN+rVV10": 1.58, "HSE06-D3(BJ)": 1.8, "rev-vdW-DF2": 1.36, "RPBE": 0.09, "ωB97M-V": 1.72}, "agreement": "The 4 methods with dispersion agree on the sign, and span 0.44 eV, or 28% of r²SCAN+rVV10's value. RPBE, without dispersion, has the same sign as r²SCAN+rVV10."}, {"quantity": "energy for the atom to leave as its plain halide", "definition": "[the starting surface] → [the surface without its Hf atom and 4 Cl] + HfCl₄", "eV": {"r²SCAN+rVV10": 2.27, "HSE06-D3(BJ)": 2.53, "rev-vdW-DF2": 1.85, "RPBE": 0.02, "ωB97M-V": 2.51}, "agreement": "The 4 methods with dispersion agree on the sign, and span 0.68 eV, or 30% of r²SCAN+rVV10's value."}, {"quantity": "energy of the whole removal from this site", "definition": "[the starting surface] + DME → [the surface without its Hf atom and 4 Cl] + HfCl₄(DME)", "eV": {"r²SCAN+rVV10": 0.88, "HSE06-D3(BJ)": 1.3, "rev-vdW-DF2": 0.69, "ωB97M-V": 1.02}}], "notes": ["With 1 DME, the Hf atom has moved 6.1 Å from its place in the rebuilt surface, and is already partly removed.", "Around the vacancy, 1 of the surface's own O has changed site. That state's energy includes this, on which the methods can differ much."], "states": {"about": "All of these are r²SCAN+rVV10's, unless a key names another method. An atom's number is its place in the cell, and a bonded neighbour is any atom within about 1.3 times the sum of the covalent radii. A slab's gap and edges are those of the whole thin slab at its k-points, surface states and underside included, so they aren't the material's own. Where a molecule has no bound empty level, its LUMO is a state of its box. The dipole is the whole cell's, and is positive where its positive end is on top. Numbers differ from state to state. Positions are those of the reacting atom, its ligands and their bonded neighbours, or of the atoms around a vacancy, with the vacuum along +z.", "each": [{"state": "the starting surface", "formula": "Hf₃₆O₆₀Cl₂₄", "other_starts_relaxed_by_dft_lie_higher_by_eV": [0.72, 0.72, 0.75, 0.76], "bonded_neighbours_Å": {"Hf107": "O104 2.06, Cl109 2.29, Cl110 2.34, Cl120 2.50, Cl114 2.52, Cl116 2.86"}, "bonds_that_tie_it_to_the_surface_Å": {"Hf107": [2.06, 2.5, 2.52, 2.86]}, "bader_charges_e": {"Hf107": 2.5}, "gap_eV": {"r²SCAN+rVV10": 3.55, "HSE06-D3(BJ)": 4.51}, "band_edges_from_the_vacuum_eV": {"r²SCAN+rVV10": {"highest_filled": -7.9, "lowest_empty": -4.36}, "HSE06-D3(BJ)": {"highest_filled": -8.5, "lowest_empty": -4.0}}, "dipole_e_Å": -0.1, "positions_Å": "O104 6.71 9.08 15.71; Hf107 6.29 8.54 17.65; Cl109 7.94 8.76 19.23; Cl110 4.61 7.65 19.00; Cl114 7.03 6.25 16.92; Cl116 3.93 8.69 16.04; Cl120 5.54 10.93 17.63"}, {"state": "the surface with 1 DME on its Hf atom", "formula": "Hf₃₆C₄H₁₀O₆₂Cl₂₄", "other_starts_relaxed_by_dft_lie_higher_by_eV": [0.04, 0.04, 0.29, 1.99, 2.12, 2.12, 2.21], "bonded_neighbours_Å": {"Hf107": "O121 2.26, O125 2.29, Cl111 2.33, Cl116 2.34, Cl110 2.36, Cl119 2.51"}, "bonds_that_tie_it_to_the_surface_Å": {"Hf107": [2.51]}, "ligands'_bonds_to_metal_atoms_Å": ["DME: O121–Hf107 2.26, O125–Hf107 2.29"], "rise_from_its_starting_place_Å": 2.24, "bader_charges_e": {"Hf107": 2.52, "O121": -1.15, "O125": -1.14, "sum over the ligands": 0.13}, "gap_eV": {"r²SCAN+rVV10": 3.64, "HSE06-D3(BJ)": 4.62}, "band_edges_from_the_vacuum_eV": {"r²SCAN+rVV10": {"highest_filled": -6.83, "lowest_empty": -3.19}, "HSE06-D3(BJ)": {"highest_filled": -7.43, "lowest_empty": -2.81}}, "dipole_e_Å": 0.74, "positions_Å": "Hf107 -0.17 6.83 19.89; Cl110 0.23 6.09 22.10; Cl111 -0.63 9.05 20.45; Cl116 2.02 6.89 19.08; Cl119 -1.08 7.18 17.58; O121 -2.32 6.16 20.10; C122 -3.43 7.10 20.04; C123 -2.63 4.92 19.42; C124 -1.53 3.96 19.76; O125 -0.27 4.60 19.42; C126 0.85 3.74 19.76; H127 -3.58 7.42 19.01; H128 -3.16 7.94 20.68; H129 -4.31 6.59 20.42; H130 -3.58 4.54 19.79; H131 -2.71 5.11 18.35; H132 -1.63 3.04 19.18; H133 -1.51 3.73 20.83; H134 0.95 3.70 20.84; H135 0.66 2.75 19.34; H136 1.73 4.18 19.31"}, {"state": "DME", "formula": "C₄H₁₀O₂", "bader_charges_e": {"O5": -1.12}}, {"state": "the surface without its Hf atom and 4 Cl", "formula": "Hf₃₅O₆₀Cl₂₀", "other_starts_relaxed_by_dft_lie_higher_by_eV": [0.0, 0.34, 0.34, 0.5], "bonded_neighbours_Å": {"Cl115": "Hf94 2.48, Hf101 2.60", "O104": "Hf88 1.93, Hf101 1.98", "Hf101": "O104 1.98, O98 1.98, O77 2.00, O93 2.15, O87 2.29, Cl115 2.60", "Hf94": "O99 2.06, O85 2.11, O82 2.12, O93 2.16, O73 2.22, Cl115 2.48, Cl111 2.68", "Cl108": "Hf59 2.53, Hf89 2.55", "Cl109": "Hf95 2.54, Hf100 2.62", "Hf89": "O105 2.04, O80 2.05, O85 2.20, O83 2.25, O71 2.34, Cl114 2.38, Cl108 2.55", "Hf88": "O104 1.93, O84 2.08, O92 2.14, O79 2.20, O72 2.24, O87 2.26, Cl113 2.69"}, "gap_eV": {"r²SCAN+rVV10": 3.48, "HSE06-D3(BJ)": 4.45}, "dipole_e_Å": 0.34, "positions_Å": "Hf88 2.24 9.04 14.48; Hf89 7.80 5.41 14.71; Hf94 8.46 9.37 14.71; Hf101 5.12 10.62 14.81; O104 3.85 9.27 15.52; Cl108 5.81 6.82 13.96; Cl109 3.71 5.14 16.27; Cl115 6.57 9.03 16.29"}, {"state": "HfCl₄(DME)", "formula": "HfC₄H₁₀O₂Cl₄", "bonded_neighbours_Å": {"Hf1": "O10 2.33, O6 2.33, Cl3 2.34, Cl2 2.34, Cl5 2.41, Cl4 2.41"}, "bader_charges_e": {"Hf1": 2.51, "Cl2": -0.63, "Cl3": -0.63, "Cl4": -0.68, "Cl5": -0.67, "O6": -1.15, "O10": -1.15}, "homo_lumo_gap_eV": {"r²SCAN+rVV10": 5.14, "HSE06-D3(BJ)": 6.13}, "positions_Å": "Hf1 9.11 8.79 9.75; Cl2 9.59 9.77 11.82; Cl3 10.29 6.77 9.78; Cl4 10.75 10.01 8.47; Cl5 6.98 7.89 10.39; O6 8.22 8.35 7.64; C7 7.96 6.99 7.23; C8 7.14 9.22 7.29; C9 7.53 10.62 7.67; O10 7.82 10.61 9.08; C11 8.13 11.94 9.55; H12 8.84 6.41 7.48; H13 7.09 6.61 7.77; H14 7.79 6.99 6.15; H15 6.24 8.90 7.82; H16 6.97 9.16 6.21; H17 8.42 10.95 7.13; H18 6.70 11.30 7.49; H19 9.04 12.30 9.06; H20 8.29 11.86 10.62; H21 7.28 12.59 9.33"}, {"state": "HfCl₄", "formula": "HfCl₄", "bonded_neighbours_Å": {"Hf1": "Cl5 2.30, Cl4 2.30, Cl2 2.30, Cl3 2.30"}, "bader_charges_e": {"Hf1": 2.39, "Cl5": -0.6}}]}, "run_times": ["r²SCAN+rVV10 relaxation in our DFT code, with the learned potential PET-MAD choosing the steps, 25 runs (115 to 136 atoms): 49 to 221 s each on 16 vCPUs (AMD EPYC, AMD EPYC 9755, Intel Xeon, Intel Xeon 6975P-C).", "r²SCAN+rVV10 single point in our DFT code, with a search for lower electronic states, 25 runs (115 to 136 atoms): 109 to 658 s each on 16 vCPUs (AMD EPYC, AMD EPYC 9755, Intel Xeon).", "search for low forms with the learned potential PET-MAD and D3(BJ), 4 runs (115 to 136 atoms): 2,345 to 6,496 s each on 16 vCPUs (AMD EPYC, Intel Xeon).", "search for low forms with the learned potential PET-MAD and D3(BJ), 3 runs (115 to 120 atoms): 1,703 to 2,134 s each on 32 vCPUs (AMD EPYC, Intel Xeon).", "rev-vdW-DF2 single point in our DFT code, with a search for lower electronic states, 4 runs (115 to 136 atoms): 59 to 183 s each on 16 vCPUs (AMD EPYC, AMD EPYC 9755).", "RPBE single point in our DFT code, with a search for lower electronic states, 4 runs (115 to 136 atoms): 42 to 152 s each on 16 vCPUs (AMD EPYC, AMD EPYC 9755).", "HSE06-D3(BJ) single point in our DFT code, with a search for lower electronic states, 2 runs (120 to 136 atoms): 22 to 26 s each on one H100.", "ωB97M-V single point in our DFT code, with a search for lower electronic states, 2 runs (120 to 136 atoms): 77 to 97 s each on one H100.", "search for a molecule's low forms with the learned potential OrbMol-v2, 3 runs (5 to 21 atoms): 9 to 47 s each on 8 vCPUs (AMD EPYC, Intel Xeon).", "r²SCAN+rVV10 relaxation of a molecule in our DFT code, with the learned potential OrbMol-v2 choosing the steps, 3 runs (5 to 21 atoms): 17 to 57 s each on 16 vCPUs (AMD EPYC, Intel Xeon).", "r²SCAN+rVV10 single point of a molecule in our DFT code, with a search for lower electronic states, 2 runs (5 to 16 atoms): 41 to 47 s each on 8 vCPUs (AMD EPYC).", "rev-vdW-DF2 single point of a molecule in our DFT code, with a search for lower electronic states, 2 runs (5 to 16 atoms): 23 to 30 s each on 8 vCPUs (AMD EPYC).", "RPBE single point of a molecule in our DFT code, with a search for lower electronic states, 2 runs (5 to 16 atoms): 12 to 15 s each on 8 vCPUs (AMD EPYC).", "HSE06-D3(BJ) single point of a molecule in our DFT code, with a search for lower electronic states (16 atoms): 13 s on one H200.", "ωB97M-V single point of a molecule in our DFT code, with a search for lower electronic states, 2 runs (5 to 16 atoms): 16 to 20 s each on one H200.", "HSE06-D3(BJ) single point in our DFT code, with a search for lower electronic states (115 atoms): 23 s on one H200.", "ωB97M-V single point in our DFT code, with a search for lower electronic states (115 atoms): 60 s on one H200.", "r²SCAN+rVV10 single point of a molecule in our DFT code, with a search for lower electronic states (21 atoms): 88 s on 16 vCPUs (Intel Xeon).", "rev-vdW-DF2 single point of a molecule in our DFT code, with a search for lower electronic states (21 atoms): 32 s on 16 vCPUs (AMD EPYC).", "RPBE single point of a molecule in our DFT code, with a search for lower electronic states (21 atoms): 41 s on 16 vCPUs (AMD EPYC).", "HSE06-D3(BJ) single point of a molecule in our DFT code, with a search for lower electronic states (21 atoms): 54 s on 16 vCPUs (AMD EPYC).", "ωB97M-V single point of a molecule in our DFT code, with a search for lower electronic states (21 atoms): 210 s on 16 vCPUs (AMD EPYC).", "HSE06-D3(BJ) single point of a molecule in our DFT code, with a search for lower electronic states (5 atoms): 12 s on one H100.", "HSE06-D3(BJ) single point in our DFT code, with a search for lower electronic states (115 atoms): 547 s on 16 vCPUs (AMD EPYC).", "ωB97M-V single point in our DFT code, with a search for lower electronic states (115 atoms): 2,744 s on 16 vCPUs (AMD EPYC)."]}